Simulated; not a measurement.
{"formula": "BaSbF7", "space_group": "P2_1/c", "property": "spin–orbit splittings at the band edges", "method": {"name": "r²SCAN with spin–orbit coupling", "program": "dft", "known_error": "In our tests on 11 semiconductors with no atom heavier than tellurium, r²SCAN's split-off energies were typically 5% under the measured ones (in Carrier and Wei, arXiv:cond-mat/0403409), while its gaps are usually too narrow, and its spin splittings have had only one test against measurement (Sakano et al., arXiv:1205.3005)."}, "notes": ["The bands, and so the gap, were made self-consistent with spin–orbit coupling, with no atom moved.", "The crystal has an inversion, which with time reversal keeps every level twofold, so no band's spins are split.", "The remaining notes are on the crystal's structure and ground state.", "The gap of a halide in r²SCAN is typically 25 to 35% too narrow, by our tests."], "caution": "The crystal's structure or ground state is in some doubt; see the notes after the results.", "values": {"r²SCAN_gap_without_the_coupling_eV": 3.82, "r²SCAN_gap_with_the_coupling_eV": 3.82, "valence_top_at": "Γ", "conduction_bottom_at": "Γ", "valence_spin_splitting_meV": 0, "valence_spin_splitting_coefficient_α_eV_Å": 0, "conduction_spin_splitting_meV": 0, "conduction_spin_splitting_coefficient_α_eV_Å": 0}, "structure": {"cell": {"a": 5.561, "b": 9.806, "c": 10.189, "beta": 91.53}, "sites": [["Ba", "4e", 0.1882, 0.1749, 0.0098], ["Sb", "4e", 0.3307, 0.6089, 0.1838], ["F", "4e", 0.0416, 0.6909, 0.2398], ["F", "4e", 0.1161, 0.5444, 0.6128], ["F", "4e", 0.1666, 0.0508, 0.6312], ["F", "4e", 0.2712, 0.6956, 0.0187], ["F", "4e", 0.3884, 0.5406, 0.3571], ["F", "4e", 0.378, 0.0427, 0.3804], ["F", "4e", 0.516, 0.7367, 0.7395]], "relaxed_in": "r²SCAN", "starting_structure": "a calculated one from the Materials Project"}, "ground_state": {"method": "r²SCAN", "program": "dft", "energy_above_hull_meV_per_atom": 67, "magnetic_order": "none"}, "notes_on_the_results": {"notes": ["Without the coupling, neither edge is a threefold level that lies clear of the other bands, so no split-off energy is given.", "The remaining notes are on the crystal's structure and ground state.", "The crystal lies 67 meV per atom above another structure of this formula, one built by analogy with a form of PbSbF₇, in space group P-1."]}, "run_times": {"this_property": ["r²SCAN+SOC single point with band energies (36 atoms, 16 k-points, with a search for the band edges over many further k-points): 40 s on 16 vCPUs (Intel Xeon)."]}}